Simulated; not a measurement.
{"formula": "LaCrUO6", "space_group": "P-31c", "property": "refractive index and optical absorption", "method": {"name": "r²SCAN+U by independent particles, moved to HSE06's gap, without excitons, local fields, phonons or spin–orbit coupling", "program": "dft", "known_error": "We have no test on magnets, and in our tests on 54 other crystals with direct gaps over 1.2 eV, it missed the refractive index measured below the gap by 3% on average."}, "notes": ["Spin–orbit coupling, which is left out, narrows the band gap by an estimated 0.20 eV, and may move the onsets by as much.", "The onsets share the error of HSE06's gap. In our tests on 44 magnetic insulators of 3d metals, HSE06 missed the measured gap, mostly an edge of absorption, by 0.7 eV on average, and was usually too wide.", "The remaining notes are on the crystal's structure and ground state.", "In our tests on oxides, the gap in r²SCAN with a U missed measured ones by 0.5 eV on average, and was about as often too wide as too narrow.", "With spin–orbit coupling a gap in r²SCAN+U is usually too narrow, so it needn't be nearer the real one than the gap without.", "r²SCAN+U can choose the wrong magnetic order, or give one to a crystal that really has none."], "caution": "The crystal's structure or ground state is in some doubt; see the notes after the results.", "structure": {"cell": {"a": 5.368, "c": 10.394}, "sites": [["La", "2b", 0, 0, 0], ["Cr", "2c", "1/3", "2/3", 0.25], ["U", "2d", "2/3", "1/3", 0.25], ["O", "12i", 0.0121, 0.3681, 0.144]], "relaxed_in": "r²SCAN+U (U = 1 eV on Cr and 1 eV on uranium)", "starting_structure": "a calculated one from the Alexandria database"}, "values": {"refractive_index_at_long_wavelengths": 2.08, "electronic_permittivity": 4.31, "refractive_index_at_589_nm": 2.13, "refractive_index_at_589_nm_by_polarisation": {"across c": 2.18, "along c": 2.04}, "birefringence_at_long_wavelengths": 0.127, "birefringence_at_589_nm": 0.144, "abbe_number": 25, "onset_of_direct_absorption_at_1_per_μm_eV": 3.43, "onset_above_band_gap_eV": 0.22, "onset_of_direct_absorption_at_10_per_μm_eV": 4.05, "direct_absorption_at_589_nm_per_μm": 0, "efficiency_of_an_ideal_solar_cell_0.5_μm_thick_by_direct_absorption_percent": 1.5}, "ground_state": {"method": "r²SCAN+U", "program": "dft", "energy_above_hull_meV_per_atom": 29, "magnetic_order": "antiferromagnetic", "kind_of_order_is_decided_in_this_method": false}, "notes_on_the_results": {"notes": ["Every transition is moved up by 1.50 eV, which makes the least direct gap 3.20 eV, as in HSE06. That is also its band gap.", "The transition across r²SCAN+U's least direct gap, at Γ, is forbidden or nearly so: its Kane energy 2|p|²/m is under 0.01 eV. No transition at that point up to 3.0 eV higher has a mean Kane energy of 1 eV.", "Up to 10 eV, the mean ε₂, smoothed by 0.1 eV, has 6 peaks, of which the lowest in energy and the most prominent are 1.1 at 4.1 eV, 3.3 at 5.1 eV, 5.3 at 7.0 eV and 5.6 at 8.9 eV.", "In a magnet one shift for all transitions is crude, and those within an ion's own shell, which colour many such crystals, are missing. If p, d or f levels of uranium form a band edge, spin–orbit coupling mixes them, which can brighten a weak or forbidden transition, though not one that parity forbids. r²SCAN+U misplaces the f levels of La and uranium, so the transitions from or to them are unreliable.", "The remaining notes are on the crystal's structure and ground state.", "The magnetic order is undecided, since the lowest states are too close to rank with confidence.", "The gap depends on the order: in r²SCAN+U and on the same k-points, another state, with a net moment of 3.0 μB per formula unit, has a gap that is 0.22 eV narrower."]}, "run_times": {"this_property": ["HSE06 single point (18 atoms, 32 k-points, spin-polarised): 2.9 min on 16 vCPUs (Intel Xeon).", "r²SCAN+U single point with independent-particle optics, 2 runs (18 atoms, 196 k-points, spin-polarised): 71 s (1 k-point for the optics, 85 empty bands) and 27 min (114 empty bands, k·p interpolation between the k-points) on 16 vCPUs (Intel Xeon).", "Together these used 8.4 vCPU-hours."]}}